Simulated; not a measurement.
{"formula": "ScGeTaO6", "space_group": "P4_2nm", "property": "second-order optical susceptibility", "method": {"name": "r²SCAN perturbation theory to third order, for the electrons at low frequency with the ions held", "program": "The DFT code, with our own scripts for the figures over directions", "known_error": "In our tests on 17 crystals with gaps over 1.5 eV in r²SCAN, a main entry was typically 15% from the one measured with infrared light and at worst 3 times it, in NaNO₂, and small entries were far rougher."}, "notes": ["The response has local fields but no excitons, and keeps r²SCAN's own gap, which is about 2.9 eV on its k-mesh, though a mesh can miss the band edges.", "d is half of χ⁽²⁾, in Voigt's notation with x, y and z along a, b and c. Symmetry, and Kleinman's at low frequency, gives the entries that aren't listed, and all change sign in the inverted crystal.", "A powder's d is Kurtz and Perry's root mean square over orientations, which ignores phase matching. The largest d is a size, without its sign.", "Miller's ratio is the powder's d over the cube of the mean linear susceptibility.", "The values leave out spin–orbit coupling.", "The remaining notes are on the crystal's structure and ground state.", "The gap in r²SCAN is typically 20 to 30% too narrow, by our tests."], "structure": {"cell": {"a": 4.649, "c": 9.135}, "sites": [["Sc", "2a", 0, 0, 0], ["Ge", "2a", 0, 0, 0.3303], ["Ta", "2a", 0, 0, 0.6673], ["O", "4c", 0.1836, 0.1836, 0.4898], ["O", "4c", 0.1962, 0.1962, 0.178], ["O", "4c", 0.208, 0.208, 0.8192]], "relaxed_in": "r²SCAN", "starting_structure": "a calculated one from the Alexandria database"}, "values": {"powder_d_pm_per_V": 2.64, "largest_d_with_pump_and_harmonic_polarised_alike_pm_per_V": 4.67, "light_polarised_for_that_d": "along c", "d_pm_per_V": {"d33": -4.67, "d31": -1.26}, "refractive_indices_for_light_polarised": {"across c": 2.109, "along c": 2.219}, "miller_ratio_pm_per_V": 0.056}, "ground_state": {"method": "r²SCAN", "program": "dft", "energy_above_hull_meV_per_atom": 57, "magnetic_order": "none"}, "run_times": {"this_property": ["r²SCAN DFPT Raman tensors and χ⁽²⁾ with their ground state (18 atoms, 75 k-points, further k-points of its own for the field's response): 73 s on 16 vCPUs (AMD EPYC)."]}}